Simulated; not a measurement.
{"formula": "Li2CaCdCl6", "space_group": "R3", "property": "spin–orbit splittings at the band edges", "method": {"name": "r²SCAN with spin–orbit coupling", "program": "dft", "known_error": "In our tests on 11 semiconductors with no atom heavier than tellurium, r²SCAN's split-off energies were typically 5% under the measured ones (in Carrier and Wei, arXiv:cond-mat/0403409), while its gaps are usually too narrow, and its spin splittings have had only one test against measurement (Sakano et al., arXiv:1205.3005)."}, "notes": ["The bands, and so the gap, were made self-consistent with spin–orbit coupling, with no atom moved.", "Coordinates of k are in the reciprocal axes of the conventional cell.", "The remaining notes are on the crystal's structure and ground state.", "The gap of a halide in r²SCAN is typically 25 to 35% too narrow, by our tests."], "values": {"r²SCAN_gap_without_the_coupling_eV": 4.97, "r²SCAN_gap_with_the_coupling_eV": 4.95, "valence_top_at": "near k = (0.15, 0.14, 0.06)", "conduction_bottom_at": "Γ", "valence_spin_splitting_meV": 31, "conduction_spin_splitting_meV": 0, "conduction_spin_splitting_coefficient_α_eV_Å": "under 0.05"}, "structure": {"cell": {"a": 6.582, "c": 18.028}, "sites": [["Li", "3a", 0, 0, 0], ["Li", "3a", 0, 0, 0.4984], ["Ca", "3a", 0, 0, 0.6977], ["Cd", "3a", 0, 0, 0.1974], ["Cl", "9b", 0.0101, 0.3559, 0.2638], ["Cl", "9b", 0.0141, 0.6417, 0.7658]], "relaxed_in": "r²SCAN", "starting_structure": "a calculated one from the Alexandria database"}, "ground_state": {"method": "r²SCAN", "program": "dft", "energy_above_hull_meV_per_atom": 19, "magnetic_order": "none"}, "notes_on_the_results": {"notes": ["Without the coupling, neither edge is a threefold level that lies clear of the other bands, so no split-off energy is given.", "Spins at the valence edge: the band's two branches lie 31 meV apart. The edge is a valley away from the k-points at which time reversal makes them meet, so it has no linear coefficient. Of such points the band comes nearest to the edge at the zone-boundary point k = (0, 0, 1.5), 33 meV lower, near which its branches part by 2αk, with α of 0.07 eV Å along [0 0 1] and next to nothing across it.", "Spins at the conduction edge: the band's two branches lie within 1 meV of each other. Near Γ they have no splitting that is linear in k, or one with a coefficient under 0.05 eV Å."]}, "run_times": {"this_property": ["r²SCAN+SOC single point with band energies (10 atoms, 50 k-points, with a search for the band edges over many further k-points): 40 s on 16 vCPUs (Intel Xeon)."]}}